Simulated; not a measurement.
{"formula": "K2BiMoO4(PO4)", "space_group": "Ibca", "property": "refractive index and optical absorption", "method": {"name": "r²SCAN with spin–orbit coupling, by independent particles, with the shift that would give HSE06's gap without the coupling, and without excitons, local fields or phonons", "program": "dft", "known_error": "In our tests it missed 15 measured gaps of compounds of Tl, Pb or Bi by 0.4 eV on average, mostly too low, and eight refractive indices were 4% too high."}, "notes": ["Each transition is smeared by 0.1 eV, which limits how well an onset is placed.", "The onsets share the error of HSE06's gap. In our tests on 35 oxides of early transition metals to which it gave over 4 eV, HSE06's gap was always wider than the measured one, mostly an edge of absorption, by 1.0 eV on average.", "The remaining notes are on the crystal's structure and ground state.", "With spin–orbit coupling a gap in r²SCAN is usually too narrow, so it needn't be nearer the real one than the gap without."], "caution": "The crystal's structure or ground state is in some doubt; see the notes after the results.", "values": {"refractive_index_at_long_wavelengths": 1.84, "electronic_permittivity": 3.38, "refractive_index_at_589_nm": 1.88, "refractive_index_at_589_nm_by_polarisation": {"along a": 1.87, "along b": 1.9, "along c": 1.87}, "birefringence_at_long_wavelengths": 0.032, "birefringence_at_589_nm": 0.031, "abbe_number": 27, "onset_of_direct_absorption_at_1_per_μm_eV": 4.61, "onset_above_band_gap_eV": 0.11, "onset_of_direct_absorption_at_10_per_μm_eV": 4.63, "direct_absorption_at_589_nm_per_μm": 0, "efficiency_of_an_ideal_solar_cell_0.5_μm_thick_by_direct_absorption_percent": 0.0}, "structure": {"cell": {"a": 7.055, "b": 12.471, "c": 19.731}, "sites": [["K", "16f", 0.0329, 0.08, 0.1553], ["Bi", "8d", 0.25, 0.3292, 0], ["Mo", "8e", 0, 0.25, 0.3317], ["P", "8d", 0.25, 0.0724, 0], ["O", "16f", 0.0582, 0.1384, 0.7818], ["O", "16f", 0.0811, 0.15, 0.0114], ["O", "16f", 0.2032, 0.2188, 0.3825], ["O", "16f", 0.2227, 0.0005, 0.5619]], "relaxed_in": "r²SCAN", "starting_structure": "a calculated one from the Materials Project"}, "ground_state": {"method": "r²SCAN", "program": "dft", "energy_above_hull_meV_per_atom": 0, "magnetic_order": "none"}, "notes_on_the_results": {"notes": ["Every transition is moved up by 0.85 eV, which without the coupling would make the least direct gap 4.87 eV, as in HSE06. The coupling narrows r²SCAN's least direct gap by 0.26 eV, to 3.76 eV, which the shift makes 4.61 eV. It narrows r²SCAN's band gap by 0.26 eV, and the same change turns the 4.75 eV in HSE06 into 4.49 eV.", "All polarisations reach 1 per μm together, at 4.61 eV.", "Up to 12 eV, the mean ε₂, smoothed by 0.1 eV, has peaks of 3.8 at 6.3 eV, 3.9 at 8.2 eV and 3.7 at 9.2 eV.", "Without the coupling, by the same functional and shift, absorption would reach 1 per μm at 4.87 eV, which is 0.12 eV above its band gap of 4.75 eV; the spread between polarisations would be 0.11 eV; the index at 589 nm would be 1.86; the Abbe number would be 30.4; a film's efficiency would be 0.0%.", "The remaining notes are on the crystal's structure and ground state.", "The ground state's band edges weren't searched for again with spin–orbit coupling, so its gap with that may be too wide.", "Without spin–orbit coupling, a wide gap in r²SCAN of an oxide of Bi is typically within about 10% of the measured edge of absorption."]}, "run_times": {"this_property": ["r²SCAN single point (52 atoms, 16 k-points): 28 s on 4 vCPUs (Intel Xeon).", "HSE06 single point with band energies (52 atoms, 9 k-points, bands at 6 k-points): 66 s on 32 vCPUs (Intel Xeon).", "r²SCAN+SOC single point with band energies (52 atoms, 16 k-points, with a search for the band edges over many further k-points): 73 s on 16 vCPUs (Intel Xeon).", "r²SCAN+SOC single point with independent-particle optics (52 atoms, 45 k-points, 360-point k-mesh for the optics, 790 bands): 44 min on 16 vCPUs (Intel Xeon).", "r²SCAN single point with independent-particle optics, 2 runs (52 atoms, 395 bands): 86 s (24 k-points, 12-point k-mesh for the optics, k·p interpolation between the k-points) and 2.0 min (45 k-points, 360-point k-mesh for the optics) on 16 vCPUs.", "Together these used 14 vCPU-hours."]}}